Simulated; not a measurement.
{"formula": "MoTe2", "space_group": "P-6m2", "property": "point defect", "of": {"defect": "I on Te's site", "site": ["Te", "2h", "1/3", "2/3", 0.0815]}, "method": {"name": "r²SCAN+rVV10 supercell at one k-point, searched from several starting structures in PBEsol, corrected for its size, and set against HSE06's band edges", "program": "VASP 6.6.1, with our DFT code for the band edges and the permittivity, and pydefect 0.10.1 for the correction", "known_error": "Twenty donors' levels were 0.15 eV from measured ones on average, but the seven deeper than 0.1 eV were 0.4 off and the worst 1.4; formation energies were 0.5 eV off for Schottky and Frenkel pairs, nearly all in halides, and a like calculation of neutral oxygen vacancies was 0.8 eV off."}, "notes": ["I₂ is taken as no richer than at 1000 K and 1 bar, and all else is at 0 K.", "The remaining notes are on the crystal's structure and ground state.", "Without spin–orbit coupling, a narrow gap in r²SCAN+rVV10 of a compound of Sb, Te, Hg or Tl can be too wide as well as too narrow."], "caution": "Some of these results are doubtful; see the notes after them.", "structure": {"cell": {"a": 3.54, "c": 22.015}, "sites": [["Mo", "1a", 0, 0, 0], ["Mo", "2h", "1/3", "2/3", 0.3222], ["Te", "2g", 0, 0, 0.2406], ["Te", "2g", 0, 0, 0.4037], ["Te", "2h", "1/3", "2/3", 0.0815]], "relaxed_in": "r²SCAN+rVV10", "starting_structure": "a calculated one from the Alexandria database"}, "values": {"host_band_gap_eV": 1.28, "stable_charges": [1, 0, -1], "transition_levels": [{"charges": "+1/0", "above_valence_band_eV": 1.05, "below_conduction_band_eV": 0.23}, {"charges": "0/-1", "above_valence_band_eV": 1.24, "below_conduction_band_eV": 0.04}], "formation_energy_with_fermi_level_at_valence_band_top_eV": {"+1": 0.91, "0": 1.95, "-1": 3.19}, "formation_energy_with_fermi_level_in_mid_gap_eV": 1.54, "growth_for_these_energies": {"favours_the_defect": "most", "chemical_potentials_from_elements_at_0_K_eV": {"I": -1.06, "Te": -0.31}, "in_equilibrium_with": ["I₂ gas at 1000 K and 1 bar", "solid Mo₃Te₄ from the Materials Project"]}, "unpaired_electrons": {"+1": 0, "0": 1, "-1": 2}, "capture_of_a_carrier": {"charge_before": 0, "captures": "hole", "zero_phonon_line_eV": 1.05, "relaxation_energy_eV": 0.11, "mean_phonon_energy_meV": 22, "huang_rhys_factor": 5.1, "classical_barrier_to_nonradiative_capture_eV": 1.92, "emission_peak_if_radiative_eV": 0.93, "emission_width_at_300_K_eV": 0.19}}, "ground_state": {"method": "r²SCAN+rVV10", "program": "our DFT code", "energy_above_hull_meV_per_atom": 11, "magnetic_order": "none"}, "notes_on_the_results": {"notes": ["Charges from +1 to −1 were calculated, in a supercell of 81 atoms whose images lie 10.6 Å apart. There, at one mean-value k-point, away from Γ, VASP relaxed eleven defect structures with PBEsol, and then, with r²SCAN+rVV10, the best at each charge that the defect held. A relaxation stops, often at its first step in the second functional, once it is predicted to gain under 4 meV more in the first or 8 meV in the second, and that gain is counted. One that runs out of steps may have up to 50 meV left. The size correction (after Kumagai and Oba) uses a static permittivity of 7.2 to 19.6 by axis. Of three sites it is on the one that is lowest at a charge of +1, by 0.08 and 0.08 eV in PBEsol. Its other charges were started only there, and on another site its levels may differ.", "Aligned by the mean electrostatic potential, HSE06's valence-band top lies 0.21 eV below r²SCAN+rVV10's, and its conduction-band bottom 0.13 eV above r²SCAN+rVV10's, whose gap is 0.94 eV with the supercell's settings. These values leave out spin–orbit coupling, which narrows the ground state's gap by 0.02 eV. Unless it is said below, a deep level stays put while those edges move, so its depth changes by that edge's shift.", "At a charge of +1, it has 3 Mo at 2.73 Å, where Te had 3 Mo at 2.72 Å. At a charge of 0, with one unpaired electron and 67% of the atoms' spin on two Mo, it has 3 Mo at 2.75 to 2.80 Å, where Te had 3 Mo at 2.72 Å. At a charge of −1, with two unpaired electrons and 67% of the atoms' spin on three Mo, it has 3 Mo at 2.79 to 2.82 Å, where Te had 3 Mo at 2.72 Å.", "At a charge of 0 the defect can capture a hole from the valence-band top, which frees 1.05 eV. The atoms then move, by 1.9 amu^½ Å in mass-weighted distance, and give 0.11 eV to phonons, so the emission peaks at 0.93 eV. By the forces that set off that motion, the phonons' mean energy is 22 meV, and so the Huang–Rhys factor is 5.1. That makes the band 0.12 eV wide at half its height in the cold, and 0.19 eV at 300 K. The two states' parabolas cross 1.9 eV up, which is the classical barrier to capture without light. Any error in HSE06's gap passes into these energies. Stiff modes rule the phonons' mean energy, so the Huang–Rhys factor is a lower bound. In our tests in GaN, this method's emission peaks were 0.15 to 0.9 eV too low.", "The level (0/−1) lies inside r²SCAN's own conduction band, and would leave the gap if it moved with that edge to HSE06's. The level (0/−1) lies so near the conduction-band bottom that the charge −1 may not be stable. The charge 0 is stable by only 0.09 eV, which is within this method's error, so it may not be stable at all. Each charge's spin was chosen in PBEsol, at a k-point that splits degenerate levels, so a higher one may be the true one. Only the nearest neighbours are listed, so longer bonds may be left out.", "The remaining notes are on the crystal's structure and ground state.", "The crystal lies 11 meV per atom above another structure of this formula, a measured one (COD 9009147) in space group P6_3/mmc."]}, "run_times": {"this_property": ["Our DFT code, r²SCAN single point, 2 runs (9 atoms): 6 s (49 k-points) and 12 s (242 k-points) on 4 vCPUs (AMD EPYC).", "Our DFT code, r²SCAN single point with band energies, 3 runs (9 atoms): from 11 s (128 k-points, bands at 4 k-points) to 22 s (162 k-points, bands at 75 k-points) on 4 vCPUs (AMD EPYC), summing to 47 s.", "Our DFT code, HSE06 single point with band energies (9 atoms, 128 k-points, bands at 3 k-points): 1.9 min on 16 vCPUs (AMD EPYC).", "Our DFT code, HSE06 single point (9 atoms, 128 k-points): 57 s on 16 vCPUs (AMD EPYC).", "Our DFT code, r²SCAN DFPT Γ-point phonons, permittivity and Born charges with their ground state (9 atoms, 162 k-points, further k-points of its own for the field's response): 67 s on 16 vCPUs (AMD EPYC).", "pydefect, finite-size charge corrections, 17 runs: 2 to 7 s each on 4 vCPUs, summing to 56 s.", "Its runs, timed or not, include those on the perfect crystal, and any on an element, but not those behind its hull of competing phases."]}}